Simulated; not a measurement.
{"formula": "RuZn3", "space_group": "I4/mmm", "property": "relaxed structure and formation energy", "method": {"name": "r²SCAN", "program": "dft", "known_error": "On alloys and other crystals with few anions or none in our tests, it missed measured formation enthalpies by 0.05 eV per atom and volumes by 1.5% on average. Its competing phases and elements may have used any of our builds. Put on one zero, their energies agreed within 0.13 meV per atom in nine of ten, but about one magnetic run in fifty ended in another state."}, "notes": ["A learned potential took the relaxation's first steps, and DFT finished it. No distortion of lower symmetry was looked for, except any that an order of spins or orbitals brings, so the crystal may be unstable against one.", "The hull is built from a list of measured and predicted phases of these elements, in the same method. Most of those were relaxed by a learned potential and then loosely by DFT, which in a few left the potential's cell as it was.", "In our tests the cohesive energies of 22 transition metals missed by 0.4 eV per atom on average, and a compound carries its elements' errors in proportion.", "The states at the Fermi level are averaged over about 0.1 eV.", "A label such as Zn1 counts that element's sites, in the structure's order.", "A crystal with this formula and space group has been made, but this one began from another, predicted structure, and needn't have the same arrangement of atoms.", "The formation energy is relative to hcp Ru and hcp Zn.", "The calculation leaves out spin–orbit coupling, which is strong on Ru, and can change or remove the moments, and with them the order and any gap.", "r²SCAN can give a metal moments that are too large, or that the real one lacks, and can choose the wrong order."], "values": {"formation_energy_eV_per_atom": -0.114, "energy_above_hull_meV_per_atom": 61, "cohesive_energy_eV_per_atom": 2.79, "band_gap_eV": 0.0, "states_at_fermi_level_per_eV_per_atom": 0.39, "unenhanced_sommerfeld_coefficient_mJ_per_K2_per_mol_of_atoms": 0.93, "density_g_per_cm3": 9.11, "volume_Å3_per_atom": 13.55, "magnetic_order": "ferromagnetic", "kind_of_order_is_decided_in_this_method": true, "net_moment_μB_per_formula_unit": 0.46, "dimensions_of_bonding": 3, "is_polar": false, "nearest_neighbours_Å": {"Ru–Zn": 2.59, "Zn–Zn": 2.59}, "neighbours": {"Ru": "12 Zn (4 at 2.59 and 8 at 2.73 Å) [cuboctahedron]", "Zn1": "4 Ru at 2.59 Å and 8 Zn at 2.73 Å [cuboctahedron]", "Zn2": "8 Zn (4 at 2.59 and 4 at 2.73 Å) and 4 Ru at 2.73 Å [cuboctahedron]"}, "shortest_distances_of_other_pairs_Å": {"Ru–Ru": 3.66}, "lowest_mixture_of_other_formulas": [{"formula": "RuZn6", "space_group": "Fm-3m", "share_of_atoms": 0.583, "formation_energy_eV_per_atom": -0.162, "structure_is_from": "OQMD"}, {"formula": "Ru2Zn3", "space_group": "P4_132", "share_of_atoms": 0.417, "formation_energy_eV_per_atom": -0.12, "structure_is_by_analogy": true}], "energy_above_that_mixture_meV_per_atom": 31}, "structure": {"cell": {"a": 3.66, "c": 8.089}, "sites": [["Ru", "2a", 0, 0, 0], ["Zn", "2b", 0, 0, 0.5], ["Zn", "4d", 0, 0.5, 0.25]], "relaxed_in": "r²SCAN", "before_relaxation": {"source": "a calculated one from the Alexandria database", "space_group": "I4/mmm", "cell": {"a": 3.691, "c": 8.256}, "sites": [["Ru", "2a", 0, 0, 0], ["Zn", "2b", 0, 0, 0.5], ["Zn", "4d", 0, 0.5, 0.25]]}}, "notes_on_the_results": {"notes": ["The crystal lies 61 meV per atom above another structure of this formula, a measured one (COD 7007706) in space group I4/mmm too but with its atoms arranged differently. That structure has a formation energy of −0.175 eV per atom and 13.5 Å³ per atom, and is listed with 8 atoms in its primitive cell. On its own mesh of k-points, that structure's gap is zero in r²SCAN.", "The relaxed crystal is itself among the listed phases."]}, "run_times": {"relaxation_and_ground_state": ["The learned potential PET-MAD, first guess at the structure, which DFT may not use (4 atoms): 9 s on 4 vCPUs (Intel Xeon).", "r²SCAN single point, 10 runs: from 3 s (4 atoms, 200 k-points, spin-polarised) to 14 s (16 atoms, 200 k-points, spin-polarised, light settings) on 4 vCPUs (AMD EPYC), summing to 67 s.", "r²SCAN single point, 4 runs (spin-polarised): from 6 s (8 atoms, 1,944 k-points) to 17 s (16 atoms, 972 k-points) on 16 vCPUs, summing to 41 s.", "r²SCAN relaxation (4 atoms, 800 k-points, spin-polarised, 4 steps): 9 s on 4 vCPUs (AMD EPYC).", "r²SCAN relaxation (4 atoms, 3,888 k-points, spin-polarised, 4 steps): 8 s on 16 vCPUs (AMD EPYC).", "r²SCAN single point with band energies (4 atoms, 3,888 k-points, bands at 336 k-points, spin-polarised): 8 s on 16 vCPUs (Intel Xeon).", "Together these used 21 vCPU-minutes."]}}